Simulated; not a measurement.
{"material": "amorphous Al₉₂Si₈ oxide", "family": "amorphous high-κ oxides", "design": {"base": "Al", "second": "Si", "second_percent": 8, "third": null, "third_percent": 0, "fourth": null, "fourth_percent": 0, "nitrogen": 0}, "nominal_atomic_percent": {"Al": 36.22, "O": 60.63, "Si": 3.15}, "method": "The learned potential PET-MAD-S 1.6 cooled 6 melts of about 100 atoms (starting temperature 3100 to 3600 K) at 69 to 78 K/ps, with its pressure corrected to DFT's, to 45% of their starting temperature, and then to 300 K in a few ps. r²SCAN+rVV10 then relaxed each glass's atoms and volume at 0 K. Springs kept the hot anions from pairing. So fast a quench leaves more disorder than a real glass has, and the composition may really crystallise or unmix. VASP then calculated the cells in r²SCAN+rVV10 at one k-point, without spin. A cell counts as relaxed if no force is over 0.15 eV/Å. A learned potential proposes how the ions follow a strain or a field, and directions in which it slides are pinned. That can leave one cell's modulus a fifth too high. The moduli are Voigt's averages, an upper bound. Neighbours are counted within 1.32 times the cation's usual distance to its three nearest anions, and their means are over the cations. The mean bond length averages each kind of bond's median. The formation energy is from the elements' crystals and molecules, whose runs had their own cutoff and k-meshes, with no correction. The electrons' responses are plain r²SCAN's. The spectrum is of independent electrons on a finer mesh, with the empty bands raised by HSE06's shift. Tauc's line is fitted where α is 30,000 to 200,000 per cm, and no gap is given where it ends well below the cells' lowest transitions. The index is at 633 nm, from ε∞ in a finite field, with that spectrum's dispersion.", "check_against_measurements": {"summary": "Against measurements on dense films and bulk glasses of oxides and oxynitrides, this method's mean error, and its root-mean-square error in a change, were: density 1% low and 5% (45 cases); Young's modulus 18% low and 21% (29 cases); index 1% high and 3% (34 cases); dielectric constant κ 3% low and 37% (76 cases); Tauc gap 13% low and 23% (31 cases, and 1 with no value). Over amorphous materials of all sorts, they were 1% high and 2% for 50 bond lengths, and 1% high and 13% for 53 coordination numbers. No formation energy or thermal conductivity was compared.", "properties": {"density": {"bar": "met", "least_change_taken_as_resolved": "12%"}, "Young's modulus": {"bar": "missed, with an error in a change of 21% (23% among films), against a bar of 11% and 64% for predicting no change", "least_change_taken_as_resolved": "26%"}, "refractive index": {"bar": "missed, with an error in a change of 4.1% among films, against a bar of 3.5% and 19% for predicting no change", "least_change_taken_as_resolved": "7%"}, "dielectric constant κ": {"bar": "missed, with an error in a change of 37% (45% among films), against a bar of 15% and 90% for predicting no change", "least_change_taken_as_resolved": "57%"}, "Tauc gap": {"bar": "missed, with an error in a change of 23%, against a bar of 9% and 39% for predicting no change", "least_change_taken_as_resolved": "26%"}, "mean bond length": {"bar": "missed, with an error in a change of 2.7% among films, against a bar of 2% and 22% for predicting no change", "least_change_taken_as_resolved": "4%"}, "mean coordination number": {"bar": "missed, with an error in a change of 13% (15% among films), against a bar of 10% and 69% for predicting no change", "least_change_taken_as_resolved": "17%"}}}, "density_g_per_cm3": {"mean": 3.189, "standard_error": 0.029, "cells": 6}, "youngs_modulus_gpa": {"mean": 163.753, "standard_error": 4.732, "cells": 6}, "refractive_index": {"mean": 1.682, "standard_error": 0.003, "cells": 4}, "static_dielectric_constant": {"mean": 8.867, "standard_error": 0.497, "cells": 4}, "tauc_gap_ev": {"mean": 5.633, "standard_error": 0.088, "cells": 4}, "mean_coordination": {"mean": 4.617, "standard_error": 0.025, "cells": 6}, "mean_bond_length_angstrom": {"mean": 1.805, "standard_error": 0.004, "cells": 6}, "formation_energy_ev_per_atom": {"mean": -3.201, "standard_error": 0.006, "cells": 6}, "reuss_lower_bound_on_youngs_modulus_gpa": 154.131, "neighbours": {"Al": {"O": {"number": 4.671, "median_distance_angstrom": 1.818}}, "O": {"Al": {"number": 2.787, "median_distance_angstrom": 1.818}, "Si": {"number": 0.21, "median_distance_angstrom": 1.629}}, "Si": {"O": {"number": 4.0, "median_distance_angstrom": 1.629}}}, "spectrum": {"note": "Near and below the gap it includes the defect states that so fast a quench leaves.", "photon_energy_ev": [4.6, 5.1, 5.6, 6.1, 6.6, 7.1, 7.6, 8.1, 8.6], "epsilon_2": [0.0, 0.0, 0.004, 0.05, 0.135, 0.3, 0.508, 0.712, 0.856]}, "notes_on_the_results": {"remarks": ["HSE06's highest filled and lowest empty levels at Γ, which may be a defect's, lie 5.67, 5.64, 5.32, 5.36 eV apart in the cells. It puts the six levels on each side of the gap 1.14 eV further apart, on average, than r²SCAN does.", "Tauc's line is fitted to the cells' mean r²SCAN spectrum of independent electrons, raised by that much, where α is 30,000 to 200,000 cm⁻¹. α first reaches 10,000 cm⁻¹ at 6.25 eV and 100,000 cm⁻¹ at 7.60 eV.", "The cells' own indices are 1.681, 1.689, 1.674, 1.684, and those cells' mean density is 3.230 g/cm³."]}, "run_times": ["melt and quench on the learned potential PET-MAD-S 1.6 (with VASP's single points, to correct its pressure), 6 runs (99 to 102 atoms): 4,738 to 6,666 s each on 4 vCPUs (AMD EPYC, Intel Xeon).", "r²SCAN+rVV10 relaxation in VASP, 6 runs (99 to 102 atoms): 157 to 335 s each on 16 vCPUs (AMD EPYC, Intel Xeon).", "r²SCAN response to a field in VASP, 4 runs (99 atoms): 438 to 477 s each on 16 vCPUs (AMD EPYC, Intel Xeon).", "r²SCAN+rVV10 force constants in VASP, 4 runs (99 atoms): 387 to 572 s each on 16 vCPUs (AMD EPYC).", "r²SCAN+rVV10 elastic constants in VASP, 6 runs (99 to 102 atoms): 466 to 817 s each on 16 vCPUs (AMD EPYC, Intel Xeon).", "HSE06 levels in VASP, 4 runs (99 atoms): 70 to 92 s each on 16 vCPUs (AMD EPYC, Intel Xeon).", "r²SCAN optical spectrum in VASP, 4 runs (99 atoms): 223 to 853 s each on 16 vCPUs (AMD EPYC, Intel Xeon)."]}